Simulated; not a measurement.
{"formula": "Ba2SrOsO6", "space_group": "I4/m", "property": "band gap", "method": {"name": "HSE06, without phonons or spin–orbit coupling", "program": "dft", "known_error": "In our one test on a magnet of a 4d or 5d metal HSE06's gap was about 2 eV wider than the measured one, and in 44 magnetic insulators of 3d metals it missed by 0.7 eV on average."}, "notes": ["Whether the gap is direct is judged in the zone of the magnetic cell, which is twice as large as the crystal's primitive cell and folds its bands.", "HSE06 with spin–orbit coupling isn't set up here for magnets.", "Spin–orbit coupling, which is left out, may change this gap.", "An atomic sphere holds only a third to three quarters of a 4d or 5d ion's spin.", "The remaining notes are on the crystal's structure and ground state.", "Without a U, r²SCAN can turn an insulating oxide or halide with moments into a metal.", "The magnetic orders were compared without spin–orbit coupling, which is strong on Os, and can change which is lowest.", "r²SCAN can give a metal moments that are too large, or that the real one lacks, and can choose the wrong order."], "caution": "Some of these results are doubtful; see the notes after them.", "values": {"band_gap_eV": 0.92, "gap_type": "indirect", "least_direct_gap_eV": 0.98, "band_gap_with_spin_orbit_eV": null, "sizes_of_the_largest_moments_within_atomic_spheres_μB": {"Os": 0.9, "O": 0.12}}, "structure": {"cell": {"a": 5.983, "c": 8.736}, "sites": [["Ba", "4d", 0, 0.5, 0.25], ["Sr", "2a", 0, 0, 0], ["Os", "2b", 0, 0, 0.5], ["O", "4e", 0, 0, 0.2752], ["O", "8h", 0.231, 0.3297, 0]], "relaxed_in": "r²SCAN", "starting_structure": "a calculated one from the Open Quantum Materials Database"}, "ground_state": {"method": "r²SCAN", "program": "dft", "energy_above_hull_meV_per_atom": 0, "band_gap_eV": 0.0, "band_gap_with_spin_orbit_eV": 0.0, "magnetic_order": "antiferromagnetic"}, "notes_on_the_results": {"notes": ["HSE06 can hold up moments and open a false gap in a compound of a 4d or 5d metal that is really a metal, as many ruthenates and molybdates are.", "The structure was relaxed as a metal's, since r²SCAN leaves it no gap.", "The remaining notes are on the crystal's structure and ground state.", "The Os ions lie on a symmetry axis and, by a rough count from the net moment, may have their d level partly filled. Uniform strains that split it led to no clearly lower state, but no run started from a Jahn–Teller distortion that alternates from ion to ion. So r²SCAN could have missed a gap that needs such a distortion, or an order of the orbitals or charges.", "Spin–orbit coupling takes the ground state's density of states at the Fermi level from 0.38 to 0.30 per eV per atom."]}, "run_times": {"this_property": ["HSE06 single point with band energies, 2 runs (20 atoms, 75 k-points, spin-polarised): 62 s (bands at 9 k-points) and 62 s (bands at 5 k-points) on 16 vCPUs (AMD EPYC).", "HSE06 single point with band energies (20 atoms, 75 k-points, bands at 9 k-points, spin-polarised): 73 s on 32 vCPUs (AMD EPYC).", "PBEsol+U single point, 6 runs (20 atoms, 8 k-points, spin-polarised): 8 to 9 s each on 4 vCPUs (AMD EPYC), summing to 52 s.", "PBEsol+U search for the lowest filling of the orbitals (20 atoms, 8 k-points, spin-polarised, light settings): 96 s on 4 vCPUs (AMD EPYC).", "Together these used 82 vCPU-minutes."]}}